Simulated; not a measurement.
{"formula": "Mg3P2", "space_group": "R-3c", "property": "band gap", "method": {"name": "HSE06, without phonons or spin–orbit coupling, but for the values that name the coupling", "program": "dft", "known_error": "In our tests on 150 semiconductors to which it gave 1 to 4 eV, HSE06 missed the measured gap by 0.3 eV on average, and was up to about 1 eV too narrow in ionic ones."}, "caution": "The crystal's structure or ground state is in some doubt; see the notes after the results.", "values": {"band_gap_eV": 1.9, "gap_type": "direct", "valence_top_at": "Γ", "conduction_bottom_at": "Γ", "least_direct_gap_eV": 1.9, "band_gap_with_spin_orbit_eV": 1.9}, "measured": ["Measured on Mg3P2 (Ia-3): band gap 1.6 eV (approximate value)."], "structure": {"cell": {"a": 6.612, "c": 16.44}, "sites": [["Mg", "18e", 0.2806, 0, 0.25], ["P", "12c", 0, 0, 0.1351]], "relaxed_in": "r²SCAN", "starting_structure": "a calculated one from the Open Quantum Materials Database"}, "ground_state": {"method": "r²SCAN", "program": "dft", "energy_above_hull_meV_per_atom": 73, "band_gap_eV": 1.67, "magnetic_order": "none"}, "notes_on_the_results": {"notes": ["Spin–orbit coupling doesn't change the gap in r²SCAN on this structure, and so is taken not to change HSE06's.", "The remaining notes are on the crystal's structure and ground state.", "The crystal lies 73 meV per atom above another structure of this formula, a measured one (COD 1011360) in space group Ia-3."]}, "run_times": {"this_property": ["HSE06 single point with band energies (10 atoms, 50 k-points, bands at 3 k-points): 14 s on 16 vCPUs (AMD EPYC).", "r²SCAN+SOC single point with band energies (10 atoms, 50 k-points, with a search for the band edges over many further k-points): 8 s on 16 vCPUs (AMD EPYC).", "Together these used 5.9 vCPU-minutes.", "Of these, the runs added for a study of the band edges with spin–orbit coupling (methods run: r²SCAN+SOC) used 2.1 vCPU-minutes.", "A calculation may also rest on runs that weren't added for it."]}}